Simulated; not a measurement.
{"formula": "In2TiO5", "space_group": "Pnma", "property": "point defect", "of": {"defect": "Al on Ti's site"}, "method": {"name": "HSE06 supercell at one k-point, with the atoms held where r²SCAN left them after a search in PBEsol, and corrected for its size", "program": "VASP 6.6.1, with our DFT code for the band gap and the permittivities, and pydefect 0.10.1 for the correction", "known_error": "Only two deep acceptors' levels were checked, which were 0.06 and 0.13 eV deeper than measured."}, "notes": ["Charges from +3 to −1 were calculated, in a supercell of 128 atoms whose images lie 10.1 Å apart. There, at one mean-value k-point, away from Γ, VASP relaxed 13 defect structures with PBEsol, and then, with r²SCAN, the best at each charge that the defect held. A relaxation stops, often at its first step in the second functional, once it is predicted to gain under 4 meV more in the first or 8 meV in the second, and that gain is counted. One that runs out of steps may have up to 50 meV left. The size correction (after Kumagai and Oba) uses a static permittivity of 18 to 28 by axis.", "This Al has no valence electron left to give once the defect's charge is −1, so at +1 the further holes are on the host's atoms, some of which may have formed a new bond. Only the nearest neighbours are listed, so longer bonds may be left out.", "The remaining notes are on the crystal's structure and ground state.", "The gap in r²SCAN is typically 20 to 30% too narrow, by our tests."], "caution": "Some of these results are doubtful; see the notes after them.", "values": {"host_band_gap_eV": 3.69, "stable_charges": [2, 1, 0, -1], "transition_levels": [{"charges": "+2/+1", "above_valence_band_eV": 0.85, "below_conduction_band_eV": 2.84}, {"charges": "+1/0", "above_valence_band_eV": 1.1, "below_conduction_band_eV": 2.59}, {"charges": "0/-1", "above_valence_band_eV": 1.15, "below_conduction_band_eV": 2.54}]}, "structure": {"cell": {"a": 7.277, "b": 3.5, "c": 14.955}, "sites": [["In", "4c", 0.0999, 0.25, 0.0835], ["In", "4c", 0.1725, 0.25, 0.7395], ["Ti", "4c", 0.1088, 0.25, 0.4222], ["O", "4c", 0.2411, 0.25, 0.3195], ["O", "4c", 0.3464, 0.25, 0.4957], ["O", "4c", 0.3714, 0.25, 0.1487], ["O", "4c", 0.4264, 0.25, 0.9545], ["O", "4c", 0.4391, 0.25, 0.6756]], "relaxed_in": "r²SCAN", "starting_structure": "a calculated one from the Materials Project"}, "ground_state": {"method": "r²SCAN", "program": "our DFT code", "energy_above_hull_meV_per_atom": 0, "magnetic_order": "none"}, "notes_on_the_results": {"notes": ["VASP then ran HSE06 on four of the defect's structures and on the perfect cell, with the atoms held. Those are the states that were stable in r²SCAN or might become so, and the hybrid hasn't tested any other charge. The valence-band top is the perfect cell's highest level, moved by r²SCAN's step from its k-point to the true top, and the gap of 3.7 eV is HSE06's by our DFT code.", "As the Fermi level rises through the gap, the defect's charge goes from +2 to +1, then 0, then −1. (+2/+1) lies 0.85 eV above the valence-band top and 2.84 eV below the conduction-band bottom. (+1/0) lies 1.10 eV above the valence-band top and 2.59 eV below the conduction-band bottom. (0/−1) lies 1.15 eV above the valence-band top and 2.54 eV below the conduction-band bottom.", "Counting from the valence-band top, the study from r²SCAN's energies, in the same gap, has (+2/0) at 0.89 eV; (0/−1) at 1.21 eV.", "At a charge of −1, it has 5 O at 1.78 to 1.98 Å, where Ti had 5 O at 1.81 to 2.05 Å. At a charge of 0, with one unpaired electron and 74% of the atoms' spin on one O, it has 6 O at 1.77 to 2.01 Å, where Ti had 5 O at 1.81 to 2.05 Å. At a charge of +1, it has 6 O at 1.72 to 2.00 Å, where Ti had 5 O at 1.81 to 2.05 Å, and lies 0.3 Å off the site, and 2 O atoms have moved 0.8 Å off their sites. At a charge of +2, with one unpaired electron and 81% of the atoms' spin on two O, it has 6 O at 1.70 to 2.00 Å, where Ti had 5 O at 1.81 to 2.05 Å, and lies 0.4 Å off the site, and 2 O atoms have moved 0.9 Å off their sites.", "At a charge of +2, HSE06 leaves a force of 2.2 eV/Å, net of any in the perfect cell, on an atom, so that state might gain up to some tenths of an eV by relaxing.", "The charge 0 is stable by only 0.02 eV, which is within this method's error, so it may not be stable at all. In the study in r²SCAN, the last hole at a charge of +1 is bound hardly more deeply, if at all, than one that traps itself in the perfect crystal, which gains 0.71 eV with its self-interaction avoided. So it may belong or pass to the host, and that charge may not be stable. In such a compound of Ti, HSE06's gap may be too wide as well as too narrow, and the levels' depths err with it."]}, "run_times": {"this_property": ["Our DFT code, r²SCAN single point (32 atoms, 30 k-points): 18 s on 4 vCPUs (AMD EPYC).", "Our DFT code, HSE06 single point with band energies (32 atoms, 30 k-points, bands at 3 k-points): 3.9 min on 16 vCPUs (AMD EPYC).", "Our DFT code, r²SCAN single point with band energies (32 atoms, 64 k-points, bands at 4 k-points): 13 s on 16 vCPUs (AMD EPYC).", "Our DFT code, r²SCAN DFPT Γ-point phonons, permittivity and Born charges with their ground state (32 atoms, 42 k-points, further k-points of its own for the field's response): 1.8 min on 16 vCPUs (AMD EPYC).", "pydefect, finite-size charge corrections, 17 runs: 2 to 3 s each on 4 vCPUs (Intel Xeon), summing to 37 s.", "Its runs, timed or not, include those on the perfect crystal, and the semilocal search for the defect's structures."]}}